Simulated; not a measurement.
{"formula": "Ba2MgReN4", "space_group": "P2_1/m", "property": "relaxed structure and formation energy", "method": {"name": "r²SCAN", "program": "dft", "known_error": "On compounds other than oxides and halides in our tests, it missed measured formation enthalpies by 0.06 eV per atom and volumes by 1.6% on average. Its competing phases and elements may have used any of our builds. Put on one zero, their energies agreed within 0.13 meV per atom in nine of ten, but about one magnetic run in fifty ended in another state."}, "notes": ["A learned potential took the relaxation's first steps, and DFT finished it. No distortion of lower symmetry was looked for, except any that an order of spins or orbitals brings, so the crystal may be unstable against one.", "The values with spin–orbit coupling rest on a further run, with no atom moved. All the others leave it out.", "The hull is built from a list of measured and predicted phases of these elements, in the same method. Most of those were relaxed by a learned potential and then loosely by DFT, which in a few left the potential's cell as it was.", "In our tests the cohesive energies of 22 transition metals missed by 0.4 eV per atom on average, and a compound carries its elements' errors in proportion.", "The states at the Fermi level are averaged over about 0.1 eV.", "A label such as Ba1 counts that element's sites, in the structure's order.", "The formation energy is relative to bcc Ba, hcp Mg, hcp Re and N₂ molecules.", "Our list of phases has no other structure of this formula, so none was compared."], "structure": {"cell": {"a": 6.601, "b": 6.109, "c": 7.017, "beta": 105.44}, "sites": [["Ba", "2e", 0.2085, 0.25, 0.4268], ["Ba", "2e", 0.221, 0.25, 0.9304], ["Mg", "2e", 0.6785, 0.25, 0.2957], ["Re", "2e", 0.694, 0.25, 0.7961], ["N", "2e", 0.8484, 0.25, 0.0625], ["N", "2e", 0.8533, 0.25, 0.6103], ["N", "4f", 0.4702, 0.5061, 0.2467]], "relaxed_in": "r²SCAN", "before_relaxation": {"source": "a guess, made by putting other elements into another crystal's structure, and relaxing or resizing it with learned potentials", "space_group": "P2_1/m", "cell": {"a": 6.628, "b": 6.072, "c": 6.954, "beta": 105.13}, "sites": [["Ba", "2e", 0.2126, 0.25, 0.4294], ["Ba", "2e", 0.2278, 0.25, 0.9323], ["Mg", "2e", 0.6852, 0.25, 0.2992], ["Re", "2e", 0.6923, 0.25, 0.7959], ["N", "2e", 0.8461, 0.25, 0.0625], ["N", "2e", 0.855, 0.25, 0.6115], ["N", "4f", 0.4791, 0.5101, 0.2494]]}}, "values": {"formation_energy_eV_per_atom": -0.89, "energy_above_hull_meV_per_atom": 30, "cohesive_energy_eV_per_atom": 4.95, "band_gap_eV": 0.0, "states_at_fermi_level_per_eV_per_atom": 0.45, "unenhanced_sommerfeld_coefficient_mJ_per_K2_per_mol_of_atoms": 1.05, "density_g_per_cm3": 6.59, "volume_Å3_per_atom": 17.05, "magnetic_order": "none", "formation_energy_with_spin_orbit_eV_per_atom": -0.883, "band_gap_with_spin_orbit_eV": 0.0, "states_at_fermi_level_with_spin_orbit_per_eV_per_atom": 0.43, "dimensions_of_bonding": 3, "is_polar": false, "nearest_neighbours_Å": {"Re–N": 1.82, "Mg–N": 2.05, "Ba–N": 2.83}, "neighbours": {"Ba1": "8 N at 2.86 to 3.08 Å", "Ba2": "8 N at 2.83 to 3.09 Å", "Mg": "4 N (2 at 2.05, 1 at 2.20 and 1 at 2.22 Å) [MgN₄ tetrahedron, angles 99 to 120°]", "Re": "4 N (2 at 1.82 and 2 at 1.88 Å) [ReN₄ tetrahedron, angles 108 to 116°]", "N1, N2 and N3": "1 Re at 1.82 to 1.88 Å, 1 Mg at 2.05 to 2.22 Å and 4 Ba at 2.83 to 3.09 Å"}, "shortest_distances_of_other_pairs_Å": {"Ba–Re": 3.35, "Ba–Mg": 3.37, "Mg–Re": 3.49, "Ba–Ba": 3.51}, "lowest_mixture_of_other_formulas": [{"formula": "Ba3ReN4", "space_group": "Pbca", "share_of_atoms": 0.556, "formation_energy_eV_per_atom": -0.973, "structure_is_by_analogy": true}, {"formula": "Mg4ReN5", "space_group": "P-1", "share_of_atoms": 0.278, "formation_energy_eV_per_atom": -0.832, "structure_is_from": "our own calculations"}, {"formula": "Ba3MgRe2N6", "space_group": "P-3m1", "share_of_atoms": 0.167, "formation_energy_eV_per_atom": -0.89, "structure_is_from": "Alexandria"}], "energy_above_that_mixture_meV_per_atom": 30}, "notes_on_the_results": {"notes": ["Through its 8 N, Ba1 shares faces with 2 Ba, edges with 6 Ba, 4 Mg and 3 Re, and corners with 6 Ba and 2 Re. Through its 8 N, Ba2 shares faces with 2 Ba, edges with 6 Ba, 3 Mg and 4 Re, and corners with 6 Ba and 2 Mg. Through its 4 N, Mg shares edges with 7 Ba, and corners with 2 Ba and 4 Re. Through its 4 N, Re shares edges with 7 Ba, and corners with 2 Ba and 4 Mg.", "The relaxed crystal is itself among the listed phases, one built by analogy with a form of LiBa₂ReN₄.", "No lower state came from starting with parallel or opposed spins. The first, coarse run had moments, which died in the relaxation."]}, "run_times": {"relaxation_and_ground_state": ["The learned potential PET-MAD, first guess at the structure, which DFT may not use (16 atoms): 12 s on 4 vCPUs (AMD EPYC).", "r²SCAN single point, 3 runs (16 atoms): from 23 s (36 k-points, spin-polarised) to 27 s (120 k-points, light settings) on 4 vCPUs (Intel Xeon), summing to 73 s.", "r²SCAN single point, 11 runs: from 4 s (16 atoms, 144 k-points, light settings) to 27 s (32 atoms, 60 k-points, spin-polarised, light settings) on 16 vCPUs, summing to 2.3 min.", "r²SCAN relaxation, 2 runs (16 atoms, 150 k-points, spin-polarised, 7 steps): 24 to 25 s each on 16 vCPUs (AMD EPYC).", "r²SCAN single point with band energies (16 atoms, 168 k-points, bands at 261 k-points): 12 s on 16 vCPUs (AMD EPYC).", "r²SCAN single point with density of states (16 atoms, 80 k-points, 640-point k-mesh for the density of states): 9 s on 16 vCPUs (Intel Xeon).", "r²SCAN+SOC single point with density of states (16 atoms, 80 k-points, 640-point k-mesh for the density of states): 36 s on 16 vCPUs (AMD EPYC).", "Together these used 70 vCPU-minutes."]}}